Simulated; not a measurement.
{"property": "binding energies and charge levels of a defect pair", "host": "wurtzite GaN", "formula": "GaN", "space_group": "P6_3mc", "defect": "Mg on a site of Ga next to an interstitial Be", "symbol": "Mg_Ga–Be_i", "method": "The defects' values and the gaps are calculated by DFT, and not measured. The main ones are the hybrid HSE06's, with r²SCAN's beside them where those were obtained. The program is the DFT code, a plane-wave PAW code, at 420 eV, with one mean-value k-point in each supercell. In every functional the cell is held at r²SCAN's lattice, and the host's sites and the distances between them are r²SCAN's. At each charge r²SCAN relaxed many starts in the small cell (sites, bonds made or broken, spins and random moves), and the best of those in the main cell. HSE06 then relaxed the best few at the charges that might be stable, with further starts where a carrier might settle on one atom. Charged cells have Kumagai and Oba's correction (Phys. Rev. B 89, 195205), by our own code, with the static permittivity. Band edges are the perfect crystal's in the same functional, a hybrid's from a coarse mesh plus r²SCAN's change to a fine one, and they aren't shifted to the measured gap. As a check of the size, r²SCAN's lowest structures were relaxed again in the large cell. There is no spin–orbit coupling, dispersion term or vibrational energy. Each run's spin is collinear and fixed. Open shells with no net spin were tried only on dangling bonds in a covalent crystal, or where some moments had turned over by themselves. Holes on separate anions were mostly tried only with parallel spins, so their net spin is undecided.", "known_error": "Against 60 measured levels of pairs, most of them in Si and none a deep one in an oxide, this method's HSE06 missed by 0.09 eV on average and by at most 0.42, so close levels or spins may be in the wrong order, and 14 of the 60 came out metastable or at or beyond a band's edge. Against 18 measured binding energies HSE06 missed by 0.21 eV on average and by at most 0.74, nearly always binding too strongly. Other functionals' values weren't checked against measurements. Levels in wide-gap oxides and nitrides are probably less sure, since they move with the share of exact exchange. The large cell moved about 95% of r²SCAN's levels and bindings by 0.09 eV or less, though it tends to move a layered host's further. Searching 61 defects again, with three times the random moves, found a lower state in HSE06 for 5 of them, by 0.2 to 0.5 eV, and at 7 of 183 stable charges.", "definitions": "The two parts are nearest neighbours of their kinds of site, and an interstitial lies beside its partner or on an atom beside it. A binding energy is the separate parts' energy less the pair's, so it's positive where they attract. At a fixed charge the parts share it in the cheapest way that their counted states allow, which may leave a hole (h⁺) or an electron (e⁻) to the crystal. At a given Fermi level each has its own stable charge, and electrons come and go at that level. A neutral defect is the lowest of its neutral state and its charged ones with their carriers given to the crystal, at the band's edge or self-trapped. Each charge has the lowest sites, shape and spin that were found for it, so a level may join states on unlike sites. Levels are thermodynamic. Stable charges, structures and unlabelled values are HSE06's. A level at or just beyond an edge is of a localised state, and may lie inside the real gap, above all where HSE06's is too narrow. Another functional's values are for the same charges, from its own valence band, and may lie outside its own gap. They're left out where no such state was obtained in it, or its lowest isn't counted. A state isn't counted if a carrier has over 30% of its weight spread on the far half of the atoms, so shallow, hydrogen-like levels are missing, and such a donor or acceptor shows as charged across the gap. Nor is one in which the host breaks down at an extreme charge, by joining its anions with more holes than the parts bring or by further atoms leaving their sites, though most that have a milder charge's shape do count, as do most pairs with v_O at +2. Such states weren't searched in full. A state's energy is its cell's less the perfect cell's, with its electrons exchanged at the valence band's top and no reservoir for its atoms. Its nearest atoms are in Å from its middle. An atom's moment is the spin in its share of the cell, which can be a neighbour's dangling bond's. A small v is a vacancy.", "notes_with_values_in_HSE06_unless_they_name_another_method": [], "band_gap_eV": {"HSE06": 3.2, "r2SCAN": 2.35}, "binding_energies": {"at_fixed_charge": [{"reaction": "Mg_Ga(-1) + Be_i(+2) → Mg_Ga–Be_i(+1)", "binding_eV": {"HSE06": 1.27, "r2SCAN": 1.24, "r2SCAN_in_the_large_cell": 1.23}}], "by_fermi_level_in_HSE06": [{"fermi_level": "the valence band's top", "reaction": "Mg_Ga(0) + Be_i(+2) + e⁻ → Mg_Ga–Be_i(+1)", "binding_eV": {"HSE06": 1.14}}, {"fermi_level": "mid-gap", "reaction": "Mg_Ga(-1) + Be_i(+2) → Mg_Ga–Be_i(+1)", "binding_eV": {"HSE06": 1.27}}, {"fermi_level": "the conduction band's bottom", "reaction": "Mg_Ga(-1) + Be_i(+2) → Mg_Ga–Be_i(+1)", "binding_eV": {"HSE06": 1.27}}], "between_neutral_defects_in_HSE06": {"binding_eV": {"HSE06": 4.33}, "with_their_carriers_in_the_crystal": ["Mg_Ga–Be_i(+1)", "Be_i(+2)"]}}, "stable_charges_in_HSE06": [1], "charge_transition_levels": [], "parts_alone": {"Mg_Ga": {"stable_charges_in_HSE06": [0, -1], "charge_transition_levels": [{"transition": "(0/-1)", "above_valence_band_eV": {"HSE06": 0.13}, "below_conduction_band_in_HSE06_eV": 3.07}]}, "Be_i": {"stable_charges_in_HSE06": [2], "charge_transition_levels": []}}, "states": [{"method": "HSE06", "charge": 1, "stable_for_fermi_levels_eV": [0.0, 3.2], "net_spin_μB": 0, "structure": "One Be lies between the sites, with 3 N at 1.66 to 1.71 Å, 1 Mg at 2.26 Å and 4 Ga at 2.26 to 2.60 Å. One Mg lies on a 4-fold site of Ga, with 4 N at 1.95 to 2.12 Å and 1 Be at 2.26 Å. Those two atoms are 2.26 Å apart.", "energy_eV": {"HSE06": 1765.348}, "of_which_Kumagai_Oba_correction_eV": 0.177, "nearest_atoms": ["Be 0.89 -0.51 -0.49", "Mg -0.89 0.51 0.49", "N -0.50 -1.41 -0.32", "N 0.97 1.14 -0.32", "N 2.36 -1.36 -0.31", "N -2.42 1.40 -0.34", "N -0.68 0.40 2.45", "Ga 0.91 -2.56 0.46", "Ga 2.67 0.50 0.46", "Ga 0.93 1.33 -2.32", "Ga -0.69 -1.46 -2.32", "Ga 2.52 -1.45 -2.33"], "next_state_found": {"method": "HSE06", "higher_by_eV": {"HSE06": 0.04}, "net_spin_μB": 0, "structure": "One Be lies between the sites, with 3 N at 1.63 to 1.68 Å and 5 Ga at 2.24 to 2.57 Å. One Mg lies on a 4-fold site of Ga, with 4 N at 2.03 to 2.18 Å. Those two atoms are 3.79 Å apart."}}], "search": {"charges_tried": [-1, 0, 1, 2, 3], "r2SCAN_relaxations_in_the_small_cell": 276, "r2SCAN_relaxations_in_the_main_cell": 20, "HSE06_relaxations": 4}, "host_crystal": {"lattice": "relaxed in r²SCAN", "primitive_cell_Å": ["3.1830 0.0000 0.0000", "-1.5915 2.7566 0.0000", "0.0000 0.0000 5.1833"], "atoms_Å": ["Ga 0.0000 1.8377 0.0001", "Ga 1.5915 0.9189 2.5917", "N 0.0000 1.8377 1.9530", "N 1.5915 0.9189 4.5447"], "static_permittivity_in_r2SCAN_xx_yy_zz": [9.6, 9.6, 10.6], "supercells": {"small": {"atoms": 72, "nearest_image_Å": 9.9}, "main": {"atoms": 156, "nearest_image_Å": 12.6, "matrix": [[3, -1, 1], [-2, -3, 2], [1, -2, -2]], "k_point": [0.23, 0.27, 0.25]}, "large": {"atoms": 312, "nearest_image_Å": 16.4}}}, "run_times": ["search of many r²SCAN relaxations, four at a time, in the small cell, 9 runs (72 to 73 atoms): 765 to 1,441 s each on 16 vCPUs (AMD EPYC).", "r²SCAN relaxation, in the main cell, 21 runs: 49 to 312 s each on 8 vCPUs (AMD EPYC, Intel Xeon).", "HSE06 band edges, in the primitive cell (4 atoms): 11 s on 32 vCPUs (AMD EPYC).", "r²SCAN band edges, in the primitive cell, 2 runs (4 atoms): 6 to 9 s each on 32 vCPUs (AMD EPYC).", "HSE06 relaxation, in the main cell, 5 runs: 6 to 7 s each on one H100.", "r²SCAN relaxation, in the large cell: 58 s on 32 vCPUs (AMD EPYC).", "r²SCAN relaxation, in the large cell: 6 s on one H100."]}